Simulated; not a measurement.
{"material": "amorphous CaZrO₃ on GaN", "family": "amorphous insulators on GaN and silicon carbide", "design": {"channel": "GaN", "host": "Ca", "guest": "Zr", "share": 0.5, "nitrogen": 0}, "what": "one periodic stack of amorphous CaZrO₃ and GaN(0001), with two interfaces", "formula": "Ca22Ga120Zr22H18N120O75", "method": "Quenched from the melt with the learned potential PET-MAD, and partly relaxed in r²SCAN with the channel's inner planes held. The barriers use this stack's line-up, HSE06 edges for the channel, and dielectric-dependent PBE0 edges for the vibrating glass. The channel is two mirrored halves, whose backs are capped with hydrogen and face each other across a gap.", "check_against_measurements": {"summary": "Barriers for holes were compared with 18 photoemission values from three groups, mostly of simple oxides on GaN. A change of insulator within one group's values was 0.63 eV off, against 1.03 eV for predicting no change, but among the metal oxides alone it was hardly better than predicting no change. Barriers for electrons failed the same check (1.6 eV off, no better than no change), and oxynitrides, the interface's own dipole and the other properties are unchecked.", "properties": {"barrier for holes": {"bar": "missed, with an error in a change of 0.63 eV, where 0.5 was allowed and predicting no change gives 1.03", "least_change_taken_as_resolved": "0.65 eV"}}, "failed": {"barrier for electrons": "an error in a change of 1.63 eV, against a bar of 0.50 and 1.60 for predicting no change"}}, "known_limit": "Against 12 measured cases on GaN and SiC, ten of this method's conduction edges were within about 0.8 eV, as often high as low. MgO's was about 3 eV too low, and that of an oxide of Al and Ti 1.5 eV too high. So a change in the barrier for electrons between insulators was no better than predicting none.", "caveats": ["By our own rule, a cell is partly crystallised if its cations' strongest Bragg peak is over half a perfect crystal's. Glassy ones have 0.15 to 0.4 of it, and some lie between.", "The hybrid's gaps of these glasses can miss those of real films by about 2 eV either way. Silica's is 9.9 eV against a measured 8.9 (Afanas'ev and Stesmans, 2000), and MgO's barriers on GaN are 2.3 eV for holes and 0.1 for electrons, against a measured 1.2 and 2.8 (Supardan and colleagues, 2019)."], "against_photoemission": "This very pair wasn't compared. In the check's ZrO₂ on GaN, the insulator's conduction edge over the channel's valence edge is 0.32 eV below one group's measured value, and the barrier for holes is 0.75 eV above one group's measured value. This design may miss by another amount.", "quench_ps": 13.8, "partly_crystallised": false, "strongest_bragg_peak_of_the_cations": 0.343, "barriers_ev": {"electrons": 1.3, "holes": 1.397}, "r2scan_gap_at_one_k_point_ev": 2.345, "largest_force_left_ev_angstrom": 0.086, "structure_from_learned_potential": {"lattice_angstrom": [[9.567, 5.524, 0.0], [-9.567, 5.524, 0.0], [0.0, 0.0, 48.081]], "sites_fractional": [["Ga", 0.9987, 0.498, 0.575], ["Ga", 0.1615, 0.8313, 0.5827], ["Ga", 0.9996, 0.0041, 0.5843], ["Ga", 0.1734, 0.3332, 0.585], ["Ga", 0.3293, 0.6624, 0.5857], ["Ga", 0.3352, 0.1648, 0.5818], ["Ga", 0.5012, 0.4978, 0.5834], ["Ga", 0.6646, 0.832, 0.586], ["Ga", 0.4993, 0.9955, 0.585], ["Ga", 0.6614, 0.3261, 0.584], ["Ga", 0.8268, 0.6634, 0.5823], ["Ga", 0.8342, 0.1716, 0.5837], ["N", 0.1658, 0.6668, 0.5697], ["N", 0.3314, 0.9934, 0.5702], ["N", 0.1667, 0.165, 0.5701], ["N", 0.3352, 0.5007, 0.5706], ["N", 0.496, 0.8289, 0.5712], ["N", 0.501, 0.3329, 0.5692], ["N", 0.6651, 0.6674, 0.5698], ["N", 0.8324, 0.0014, 0.5713], ["N", 0.6627, 0.1628, 0.5701], ["N", 0.8292, 0.496, 0.5703], ["N", 0.995, 0.8327, 0.5705], ["N", 0.0064, 0.3348, 0.5693], ["Ga", 0.1695, 0.6689, 0.5287], ["Ga", 0.3341, 0.9993, 0.5296], ["Ga", 0.1664, 0.1664, 0.5297], ["Ga", 0.3337, 0.5003, 0.5302], ["Ga", 0.4999, 0.833, 0.5306], ["Ga", 0.5001, 0.3338, 0.5292], ["Ga", 0.6656, 0.6673, 0.5296], ["Ga", 0.8327, 0.9993, 0.5304], ["Ga", 0.6656, 0.1656, 0.5298], ["Ga", 0.8304, 0.4992, 0.5286], ["Ga", 0.9994, 0.834, 0.5297], ["Ga", 0.001, 0.331, 0.5286], ["N", 0.0, 0.5, 0.5162], ["N", 0.1667, 0.8333, 0.5162], ["N", 0.0, 0.0, 0.5162], ["N", 0.1667, 0.3333, 0.5162], ["N", 0.3333, 0.6667, 0.5162], ["N", 0.3333, 0.1667, 0.5162], ["N", 0.5, 0.5, 0.5162], ["N", 0.6667, 0.8333, 0.5162], ["N", 0.5, 0.0, 0.5162], ["N", 0.6667, 0.3333, 0.5162], ["N", 0.8333, 0.6667, 0.5162], ["N", 0.8333, 0.1667, 0.5162], ["Ga", 0.0, 0.5, 0.4755], ["Ga", 0.1667, 0.8333, 0.4755], ["Ga", 0.0, 0.0, 0.4755], ["Ga", 0.1667, 0.3333, 0.4755], ["Ga", 0.3333, 0.6667, 0.4755], ["Ga", 0.3333, 0.1667, 0.4755], ["Ga", 0.5, 0.5, 0.4755], ["Ga", 0.6667, 0.8333, 0.4755], ["Ga", 0.5, 0.0, 0.4755], ["Ga", 0.6667, 0.3333, 0.4755], ["Ga", 0.8333, 0.6667, 0.4755], ["Ga", 0.8333, 0.1667, 0.4755], ["N", 0.1667, 0.6667, 0.4622], ["N", 0.3333, 1.0, 0.4622], ["N", 0.1667, 0.1667, 0.4622], ["N", 0.3333, 0.5, 0.4622], ["N", 0.5, 0.8333, 0.4622], ["N", 0.5, 0.3333, 0.4622], ["N", 0.6667, 0.6667, 0.4622], ["N", 0.8333, 1.0, 0.4622], ["N", 0.6667, 0.1667, 0.4622], ["N", 0.8333, 0.5, 0.4622], ["N", 0.0, 0.8333, 0.4622], ["N", 1.0, 0.3333, 0.4622], ["Ga", 0.1667, 0.6667, 0.4215], ["Ga", 0.3333, 1.0, 0.4215], ["Ga", 0.1667, 0.1667, 0.4215], ["Ga", 0.3333, 0.5, 0.4215], ["Ga", 0.5, 0.8333, 0.4215], ["Ga", 0.5, 0.3333, 0.4215], ["Ga", 0.6667, 0.6667, 0.4215], ["Ga", 0.8333, 1.0, 0.4215], ["Ga", 0.6667, 0.1667, 0.4215], ["Ga", 0.8333, 0.5, 0.4215], ["Ga", 0.0, 0.8333, 0.4215], ["Ga", 1.0, 0.3333, 0.4215], ["N", 0.0, 0.5, 0.4082], ["N", 0.1667, 0.8333, 0.4082], ["N", 0.0, 0.0, 0.4082], ["N", 0.1667, 0.3333, 0.4082], ["N", 0.3333, 0.6667, 0.4082], ["N", 0.3333, 0.1667, 0.4082], ["N", 0.5, 0.5, 0.4082], ["N", 0.6667, 0.8333, 0.4082], ["N", 0.5, 0.0, 0.4082], ["N", 0.6667, 0.3333, 0.4082], ["N", 0.8333, 0.6667, 0.4082], ["N", 0.8333, 0.1667, 0.4082], ["Ga", 0.0, 0.5, 0.3675], ["Ga", 0.1667, 0.8333, 0.3675], ["Ga", 0.0, 0.0, 0.3675], ["Ga", 0.1667, 0.3333, 0.3675], ["Ga", 0.3333, 0.6667, 0.3675], ["Ga", 0.3333, 0.1667, 0.3675], ["Ga", 0.5, 0.5, 0.3675], ["Ga", 0.6667, 0.8333, 0.3675], ["Ga", 0.5, 0.0, 0.3675], ["Ga", 0.6667, 0.3333, 0.3675], ["Ga", 0.8333, 0.6667, 0.3675], ["Ga", 0.8333, 0.1667, 0.3675], ["N", 0.1667, 0.6667, 0.3542], ["N", 0.3333, 1.0, 0.3542], ["N", 0.1667, 0.1667, 0.3542], ["N", 0.3333, 0.5, 0.3542], ["N", 0.5, 0.8333, 0.3542], ["N", 0.5, 0.3333, 0.3542], ["N", 0.6667, 0.6667, 0.3542], ["N", 0.8333, 1.0, 0.3542], ["N", 0.6667, 0.1667, 0.3542], ["N", 0.8333, 0.5, 0.3542], ["N", 0.0, 0.8333, 0.3542], ["N", 1.0, 0.3333, 0.3542], ["H", 0.3333, 1.0, 0.333], ["H", 0.1667, 0.1667, 0.333], ["H", 0.3333, 0.5, 0.333], ["H", 0.5, 0.8333, 0.333], ["H", 0.6667, 0.6667, 0.333], ["H", 0.6667, 0.1667, 0.333], ["H", 0.8333, 0.5, 0.333], ["H", 0.0, 0.8333, 0.333], ["H", 1.0, 0.3333, 0.333], ["Ga", 0.9887, 0.4799, 0.9998], ["Ga", 0.1387, 0.8147, 0.9985], ["Ga", 0.0006, 0.0061, 0.0031], ["Ga", 0.1727, 0.3359, 0.0005], ["Ga", 0.3316, 0.6665, 0.0009], ["Ga", 0.3399, 0.1663, 0.9999], ["Ga", 0.5048, 0.5022, 0.9991], ["Ga", 0.6738, 0.8355, 0.9996], ["Ga", 0.5007, 0.9926, 0.9966], ["Ga", 0.6717, 0.3368, 0.9977], ["Ga", 0.8517, 0.6709, 0.0008], ["Ga", 0.8404, 0.1872, 0.0009], ["N", 0.1575, 0.6581, 0.0119], ["N", 0.3259, 0.9876, 0.0092], ["N", 0.1751, 0.1703, 0.0134], ["N", 0.3396, 0.5024, 0.0134], ["N", 0.5028, 0.8308, 0.013], ["N", 0.5033, 0.3344, 0.0128], ["N", 0.6758, 0.6668, 0.0117], ["N", 0.833, 0.0107, 0.0127], ["N", 0.6609, 0.1652, 0.0119], ["N", 0.8336, 0.4974, 0.0138], ["N", 0.9993, 0.8428, 0.0169], ["N", 0.0127, 0.3337, 0.0167], ["Ga", 0.1648, 0.6651, 0.0533], ["Ga", 0.3321, 0.9975, 0.0524], ["Ga", 0.1684, 0.1679, 0.054], ["Ga", 0.3341, 0.4999, 0.0539], ["Ga", 0.5007, 0.8335, 0.0536], ["Ga", 0.501, 0.3339, 0.0534], ["Ga", 0.668, 0.6665, 0.0532], ["Ga", 0.8329, 0.0017, 0.0538], ["Ga", 0.6652, 0.1664, 0.0531], ["Ga", 0.833, 0.4991, 0.054], ["Ga", 0.0003, 0.8343, 0.0557], ["Ga", 0.0018, 0.3336, 0.0555], ["N", 0.0, 0.5, 0.0673], ["N", 0.1667, 0.8333, 0.0673], ["N", 0.0, 0.0, 0.0673], ["N", 0.1667, 0.3333, 0.0673], ["N", 0.3333, 0.6667, 0.0673], ["N", 0.3333, 0.1667, 0.0673], ["N", 0.5, 0.5, 0.0673], ["N", 0.6667, 0.8333, 0.0673], ["N", 0.5, 0.0, 0.0673], ["N", 0.6667, 0.3333, 0.0673], ["N", 0.8333, 0.6667, 0.0673], ["N", 0.8333, 0.1667, 0.0673], ["Ga", 0.0, 0.5, 0.108], ["Ga", 0.1667, 0.8333, 0.108], ["Ga", 0.0, 0.0, 0.108], ["Ga", 0.1667, 0.3333, 0.108], ["Ga", 0.3333, 0.6667, 0.108], ["Ga", 0.3333, 0.1667, 0.108], ["Ga", 0.5, 0.5, 0.108], ["Ga", 0.6667, 0.8333, 0.108], ["Ga", 0.5, 0.0, 0.108], ["Ga", 0.6667, 0.3333, 0.108], ["Ga", 0.8333, 0.6667, 0.108], ["Ga", 0.8333, 0.1667, 0.108], ["N", 0.1667, 0.6667, 0.1213], ["N", 0.3333, 1.0, 0.1213], ["N", 0.1667, 0.1667, 0.1213], ["N", 0.3333, 0.5, 0.1213], ["N", 0.5, 0.8333, 0.1213], ["N", 0.5, 0.3333, 0.1213], ["N", 0.6667, 0.6667, 0.1213], ["N", 0.8333, 1.0, 0.1213], ["N", 0.6667, 0.1667, 0.1213], ["N", 0.8333, 0.5, 0.1213], ["N", 0.0, 0.8333, 0.1213], ["N", 1.0, 0.3333, 0.1213], ["Ga", 0.1667, 0.6667, 0.162], ["Ga", 0.3333, 1.0, 0.162], ["Ga", 0.1667, 0.1667, 0.162], ["Ga", 0.3333, 0.5, 0.162], ["Ga", 0.5, 0.8333, 0.162], ["Ga", 0.5, 0.3333, 0.162], ["Ga", 0.6667, 0.6667, 0.162], ["Ga", 0.8333, 1.0, 0.162], ["Ga", 0.6667, 0.1667, 0.162], ["Ga", 0.8333, 0.5, 0.162], ["Ga", 0.0, 0.8333, 0.162], ["Ga", 1.0, 0.3333, 0.162], ["N", 0.0, 0.5, 0.1754], ["N", 0.1667, 0.8333, 0.1754], ["N", 0.0, 0.0, 0.1754], ["N", 0.1667, 0.3333, 0.1754], ["N", 0.3333, 0.6667, 0.1754], ["N", 0.3333, 0.1667, 0.1754], ["N", 0.5, 0.5, 0.1754], ["N", 0.6667, 0.8333, 0.1754], ["N", 0.5, 0.0, 0.1754], ["N", 0.6667, 0.3333, 0.1754], ["N", 0.8333, 0.6667, 0.1754], ["N", 0.8333, 0.1667, 0.1754], ["Ga", 0.0, 0.5, 0.2161], ["Ga", 0.1667, 0.8333, 0.2161], ["Ga", 0.0, 0.0, 0.2161], ["Ga", 0.1667, 0.3333, 0.2161], ["Ga", 0.3333, 0.6667, 0.2161], ["Ga", 0.3333, 0.1667, 0.2161], ["Ga", 0.5, 0.5, 0.2161], ["Ga", 0.6667, 0.8333, 0.2161], ["Ga", 0.5, 0.0, 0.2161], ["Ga", 0.6667, 0.3333, 0.2161], ["Ga", 0.8333, 0.6667, 0.2161], ["Ga", 0.8333, 0.1667, 0.2161], ["N", 0.1667, 0.6667, 0.2294], ["N", 0.3333, 1.0, 0.2294], ["N", 0.1667, 0.1667, 0.2294], ["N", 0.3333, 0.5, 0.2294], ["N", 0.5, 0.8333, 0.2294], ["N", 0.5, 0.3333, 0.2294], ["N", 0.6667, 0.6667, 0.2294], ["N", 0.8333, 1.0, 0.2294], ["N", 0.6667, 0.1667, 0.2294], ["N", 0.8333, 0.5, 0.2294], ["N", 0.0, 0.8333, 0.2294], ["N", 1.0, 0.3333, 0.2294], ["H", 0.3333, 1.0, 0.2506], ["H", 0.1667, 0.1667, 0.2506], ["H", 0.3333, 0.5, 0.2506], ["H", 0.5, 0.8333, 0.2506], ["H", 0.6667, 0.6667, 0.2506], ["H", 0.6667, 0.1667, 0.2506], ["H", 0.8333, 0.5, 0.2506], ["H", 0.0, 0.8333, 0.2506], ["H", 1.0, 0.3333, 0.2506], ["O", 0.2329, 0.7861, 0.6941], ["Zr", 0.9762, 0.8196, 0.64], ["O", 0.5062, 0.4741, 0.8339], ["O", 0.4844, 0.0545, 0.8534], ["O", 0.6606, 0.6219, 0.679], ["O", 0.3085, 0.2212, 0.8645], ["O", 0.6928, 0.4022, 0.7865], ["O", 0.6466, 0.3237, 0.6224], ["O", 0.2165, 0.6047, 0.8118], ["O", 0.9171, 0.2125, 0.6728], ["O", 0.0746, 0.9179, 0.7418], ["O", 0.0469, 0.1205, 0.8567], ["O", 0.7661, 0.8469, 0.9053], ["Ca", 0.915, 0.8228, 0.938], ["Zr", 0.6344, 0.7539, 0.7071], ["Zr", 0.6391, 0.7107, 0.8758], ["O", 0.203, 0.3225, 0.8076], ["O", 0.8516, 0.2184, 0.6195], ["Ca", 0.0201, 0.8226, 0.8423], ["O", 0.1666, 0.1232, 0.695], ["O", 0.527, 0.969, 0.9594], ["Zr", 0.5211, 0.3604, 0.8677], ["O", 0.4237, 0.5663, 0.7841], ["O", 0.17, 0.3364, 0.9613], ["Ca", 0.2148, 0.1849, 0.6481], ["Zr", 0.7338, 0.9541, 0.8136], ["Ca", 0.7351, 0.0332, 0.647], ["Zr", 0.215, 0.1644, 0.8246], ["O", 0.5268, 0.5031, 0.6211], ["O", 0.4647, 0.695, 0.8527], ["O", 0.7183, 0.378, 0.7212], ["Ca", 0.7506, 0.5462, 0.8228], ["Ca", 0.673, 0.1856, 0.8789], ["O", 0.9395, 0.6105, 0.7504], ["Ca", 0.8473, 0.6159, 0.7064], ["O", 0.7617, 0.7297, 0.7351], ["O", 0.2629, 0.8319, 0.7806], ["Zr", 0.0979, 0.635, 0.7806], ["O", 0.3887, 0.1865, 0.8064], ["Ca", 0.0395, 0.3856, 0.6411], ["O", 0.1716, 0.4619, 0.9099], ["Zr", 0.7943, 0.3572, 0.7586], ["O", 0.0281, 0.1602, 0.9136], ["Ca", 0.0056, 0.3311, 0.8273], ["O", 0.8103, 0.8555, 0.7893], ["O", 0.7548, 0.9182, 0.6873], ["Zr", 0.9171, 0.7884, 0.7663], ["Ca", 0.9484, 0.0943, 0.706], ["O", 0.6584, 0.3709, 0.9604], ["Zr", 0.831, 0.3165, 0.6902], ["O", 0.3885, 0.0578, 0.7236], ["Ca", 0.4287, 0.765, 0.7686], ["Zr", 0.2344, 0.6216, 0.7063], ["O", 0.8153, 0.2035, 0.7268], ["Zr", 0.8682, 0.0526, 0.8843], ["O", 0.1053, 0.9849, 0.8066], ["O", 0.3333, 0.2927, 0.7503], ["O", 0.6129, 0.1539, 0.7625], ["O", 0.704, 0.834, 0.9616], ["Ca", 0.4439, 0.2855, 0.7131], ["O", 0.7327, 0.9213, 0.8549], ["O", 0.5786, 0.5155, 0.8961], ["O", 0.3536, 0.1577, 0.6189], ["Zr", 0.6599, 0.4859, 0.6481], ["Ca", 0.3165, 0.0169, 0.8866], ["O", 0.9647, 0.691, 0.8018], ["Ca", 0.3002, 0.8248, 0.647], ["O", 0.3008, 0.6506, 0.6236], ["O", 0.3573, 0.1925, 0.9603], ["O", 0.1814, 0.3307, 0.6225], ["O", 0.4192, 0.6466, 0.6916], ["O", 0.8207, 0.4707, 0.6681], ["Ca", 0.2704, 0.6514, 0.8809], ["O", 0.0117, 0.0105, 0.9651], ["O", 0.2127, 0.4419, 0.8561], ["Zr", 0.4915, 0.1565, 0.646], ["O", 0.4865, 0.4998, 0.9593], ["Ca", 0.211, 0.3962, 0.7639], ["O", 0.5458, 0.9021, 0.8035], ["O", 0.9102, 0.2491, 0.8751], ["O", 0.9808, 0.4118, 0.7793], ["O", 0.3184, 0.6521, 0.963], ["Zr", 0.5144, 0.3528, 0.936], ["Ca", 0.4811, 0.6459, 0.6443], ["Zr", 0.329, 0.5194, 0.9389], ["O", 0.3139, 0.324, 0.916], ["O", 0.1259, 0.803, 0.621], ["Ca", 0.9636, 0.3091, 0.9323], ["O", 0.5227, 0.2418, 0.9021], ["Ca", 0.4845, 0.3947, 0.7836], ["O", 0.0119, 0.9981, 0.6237], ["Zr", 0.3604, 0.5419, 0.8241], ["O", 0.6575, 0.831, 0.6235], ["O", 0.7896, 0.7031, 0.8556], ["Zr", 0.5854, 0.0683, 0.725], ["Zr", 0.1682, 0.1383, 0.9409], ["O", 0.8047, 0.1528, 0.8129], ["O", 0.1962, 0.8052, 0.8638], ["O", 0.4935, 0.3211, 0.6674], ["Zr", 0.1913, 0.9578, 0.7016], ["O", 0.0025, 0.8192, 0.6805], ["O", 0.6794, 0.3563, 0.8496], ["Zr", 0.1735, 0.2958, 0.8842], ["O", 0.2211, 0.5994, 0.7472], ["O", 0.722, 0.0617, 0.9113], ["Ca", 0.5945, 0.1727, 0.8126], ["O", 0.5022, 0.9991, 0.6243], ["Zr", 0.6044, 0.8844, 0.9343], ["Ca", 0.3521, 0.8568, 0.8286], ["O", 0.6278, 0.1409, 0.6814], ["O", 0.9844, 0.7178, 0.9706], ["O", 0.4639, 0.7064, 0.9122], ["O", 0.5555, 0.8755, 0.7299], ["O", 0.1391, 0.9843, 0.9168], ["O", 0.8863, 0.3304, 0.9724], ["Ca", 0.279, 0.0421, 0.7686], ["O", 0.0588, 0.4715, 0.691], ["O", 0.3072, 0.0215, 0.6657], ["O", 0.8206, 0.6523, 0.6216]]}, "structure_after_r2scan": {"lattice_angstrom": [[9.567, 5.524, 0.0], [-9.567, 5.524, 0.0], [0.0, 0.0, 48.081]], "sites_fractional": [["Ga", 0.9998, 0.4991, 0.5754], ["Ga", 0.1629, 0.8321, 0.5827], ["Ga", 0.0003, 0.0045, 0.5838], ["Ga", 0.1737, 0.3357, 0.5851], ["Ga", 0.3319, 0.6646, 0.5858], ["Ga", 0.3373, 0.1666, 0.5817], ["Ga", 0.5029, 0.4994, 0.5842], ["Ga", 0.6669, 0.8349, 0.5863], ["Ga", 0.5015, 0.998, 0.5856], ["Ga", 0.6626, 0.3281, 0.5848], ["Ga", 0.8276, 0.6639, 0.5827], ["Ga", 0.836, 0.173, 0.5844], ["N", 0.1671, 0.6676, 0.5698], ["N", 0.3331, 0.9949, 0.5704], ["N", 0.1683, 0.1669, 0.5703], ["N", 0.3371, 0.5022, 0.5708], ["N", 0.4984, 0.8319, 0.5713], ["N", 0.5032, 0.3352, 0.5694], ["N", 0.6666, 0.6691, 0.5702], ["N", 0.8338, 0.0033, 0.5712], ["N", 0.6646, 0.1651, 0.5706], ["N", 0.8301, 0.497, 0.5705], ["N", 0.996, 0.833, 0.5705], ["N", 0.0065, 0.3356, 0.5694], ["Ga", 0.1696, 0.6689, 0.5288], ["Ga", 0.3345, 0.9995, 0.5298], ["Ga", 0.1667, 0.1668, 0.5298], ["Ga", 0.3341, 0.5005, 0.5304], ["Ga", 0.5002, 0.8335, 0.5307], ["Ga", 0.5007, 0.3344, 0.5295], ["Ga", 0.6657, 0.6676, 0.5299], ["Ga", 0.8327, 0.9997, 0.5304], ["Ga", 0.6657, 0.1659, 0.5302], ["Ga", 0.8303, 0.4992, 0.5289], ["Ga", 0.9993, 0.8339, 0.5297], ["Ga", 0.0011, 0.3311, 0.5288], ["N", 0.0, 0.5, 0.5162], ["N", 0.1667, 0.8333, 0.5162], ["N", 0.0, 0.0, 0.5162], ["N", 0.1667, 0.3333, 0.5162], ["N", 0.3333, 0.6667, 0.5162], ["N", 0.3333, 0.1667, 0.5162], ["N", 0.5, 0.5, 0.5162], ["N", 0.6667, 0.8333, 0.5162], ["N", 0.5, 0.0, 0.5162], ["N", 0.6667, 0.3333, 0.5162], ["N", 0.8333, 0.6667, 0.5162], ["N", 0.8333, 0.1667, 0.5162], ["Ga", 0.0, 0.5, 0.4755], ["Ga", 0.1667, 0.8333, 0.4755], ["Ga", 0.0, 0.0, 0.4755], ["Ga", 0.1667, 0.3333, 0.4755], ["Ga", 0.3333, 0.6667, 0.4755], ["Ga", 0.3333, 0.1667, 0.4755], ["Ga", 0.5, 0.5, 0.4755], ["Ga", 0.6667, 0.8333, 0.4755], ["Ga", 0.5, 0.0, 0.4755], ["Ga", 0.6667, 0.3333, 0.4755], ["Ga", 0.8333, 0.6667, 0.4755], ["Ga", 0.8333, 0.1667, 0.4755], ["N", 0.1667, 0.6667, 0.4622], ["N", 0.3333, 1.0, 0.4622], ["N", 0.1667, 0.1667, 0.4622], ["N", 0.3333, 0.5, 0.4622], ["N", 0.5, 0.8333, 0.4622], ["N", 0.5, 0.3333, 0.4622], ["N", 0.6667, 0.6667, 0.4622], ["N", 0.8333, 1.0, 0.4622], ["N", 0.6667, 0.1667, 0.4622], ["N", 0.8333, 0.5, 0.4622], ["N", 0.0, 0.8333, 0.4622], ["N", 1.0, 0.3333, 0.4622], ["Ga", 0.1667, 0.6667, 0.4215], ["Ga", 0.3333, 1.0, 0.4215], ["Ga", 0.1667, 0.1667, 0.4215], ["Ga", 0.3333, 0.5, 0.4215], ["Ga", 0.5, 0.8333, 0.4215], ["Ga", 0.5, 0.3333, 0.4215], ["Ga", 0.6667, 0.6667, 0.4215], ["Ga", 0.8333, 1.0, 0.4215], ["Ga", 0.6667, 0.1667, 0.4215], ["Ga", 0.8333, 0.5, 0.4215], ["Ga", 0.0, 0.8333, 0.4215], ["Ga", 1.0, 0.3333, 0.4215], ["N", 0.0, 0.5, 0.4082], ["N", 0.1667, 0.8333, 0.4082], ["N", 0.0, 0.0, 0.4082], ["N", 0.1667, 0.3333, 0.4082], ["N", 0.3333, 0.6667, 0.4082], ["N", 0.3333, 0.1667, 0.4082], ["N", 0.5, 0.5, 0.4082], ["N", 0.6667, 0.8333, 0.4082], ["N", 0.5, 0.0, 0.4082], ["N", 0.6667, 0.3333, 0.4082], ["N", 0.8333, 0.6667, 0.4082], ["N", 0.8333, 0.1667, 0.4082], ["Ga", 0.0, 0.5, 0.3675], ["Ga", 0.1667, 0.8333, 0.3675], ["Ga", 0.0, 0.0, 0.3675], ["Ga", 0.1667, 0.3333, 0.3675], ["Ga", 0.3333, 0.6667, 0.3675], ["Ga", 0.3333, 0.1667, 0.3675], ["Ga", 0.5, 0.5, 0.3675], ["Ga", 0.6667, 0.8333, 0.3675], ["Ga", 0.5, 0.0, 0.3675], ["Ga", 0.6667, 0.3333, 0.3675], ["Ga", 0.8333, 0.6667, 0.3675], ["Ga", 0.8333, 0.1667, 0.3675], ["N", 0.1667, 0.6667, 0.3542], ["N", 0.3333, 1.0, 0.3542], ["N", 0.1667, 0.1667, 0.3542], ["N", 0.3333, 0.5, 0.3542], ["N", 0.5, 0.8333, 0.3542], ["N", 0.5, 0.3333, 0.3542], ["N", 0.6667, 0.6667, 0.3542], ["N", 0.8333, 1.0, 0.3542], ["N", 0.6667, 0.1667, 0.3542], ["N", 0.8333, 0.5, 0.3542], ["N", 0.0, 0.8333, 0.3542], ["N", 1.0, 0.3333, 0.3542], ["H", 0.3333, 1.0, 0.333], ["H", 0.1667, 0.1667, 0.333], ["H", 0.3333, 0.5, 0.333], ["H", 0.5, 0.8333, 0.333], ["H", 0.6667, 0.6667, 0.333], ["H", 0.6667, 0.1667, 0.333], ["H", 0.8333, 0.5, 0.333], ["H", 0.0, 0.8333, 0.333], ["H", 1.0, 0.3333, 0.333], ["Ga", 0.9868, 0.48, 0.0001], ["Ga", 0.1368, 0.8146, 0.9983], ["Ga", 0.9983, 0.0054, 0.0029], ["Ga", 0.1694, 0.3344, 0.0003], ["Ga", 0.3269, 0.6644, 0.0011], ["Ga", 0.3372, 0.166, 0.9996], ["Ga", 0.5011, 0.5016, 0.9989], ["Ga", 0.6712, 0.8345, 0.9988], ["Ga", 0.4993, 0.9916, 0.9965], ["Ga", 0.6696, 0.337, 0.9976], ["Ga", 0.8495, 0.6708, 0.0006], ["Ga", 0.8375, 0.1864, 0.0012], ["N", 0.1543, 0.6585, 0.0123], ["N", 0.325, 0.9879, 0.0089], ["N", 0.1727, 0.1693, 0.0133], ["N", 0.3362, 0.501, 0.0134], ["N", 0.5002, 0.8288, 0.0127], ["N", 0.5008, 0.3342, 0.0126], ["N", 0.6736, 0.6664, 0.0113], ["N", 0.8303, 0.0094, 0.0125], ["N", 0.6583, 0.1649, 0.012], ["N", 0.8316, 0.4975, 0.0138], ["N", 0.9975, 0.8424, 0.0167], ["N", 0.0103, 0.3333, 0.0167], ["Ga", 0.1642, 0.6653, 0.0534], ["Ga", 0.3319, 0.9975, 0.0522], ["Ga", 0.1681, 0.1679, 0.0539], ["Ga", 0.3336, 0.4996, 0.0538], ["Ga", 0.5005, 0.8333, 0.0534], ["Ga", 0.5006, 0.3339, 0.0533], ["Ga", 0.6678, 0.6664, 0.053], ["Ga", 0.8324, 0.0015, 0.0537], ["Ga", 0.6646, 0.1665, 0.0531], ["Ga", 0.8327, 0.4992, 0.054], ["Ga", 0.0001, 0.8343, 0.0556], ["Ga", 0.0018, 0.3337, 0.0556], ["N", 0.0, 0.5, 0.0673], ["N", 0.1667, 0.8333, 0.0673], ["N", 0.0, 0.0, 0.0673], ["N", 0.1667, 0.3333, 0.0673], ["N", 0.3333, 0.6667, 0.0673], ["N", 0.3333, 0.1667, 0.0673], ["N", 0.5, 0.5, 0.0673], ["N", 0.6667, 0.8333, 0.0673], ["N", 0.5, 0.0, 0.0673], ["N", 0.6667, 0.3333, 0.0673], ["N", 0.8333, 0.6667, 0.0673], ["N", 0.8333, 0.1667, 0.0673], ["Ga", 0.0, 0.5, 0.108], ["Ga", 0.1667, 0.8333, 0.108], ["Ga", 0.0, 0.0, 0.108], ["Ga", 0.1667, 0.3333, 0.108], ["Ga", 0.3333, 0.6667, 0.108], ["Ga", 0.3333, 0.1667, 0.108], ["Ga", 0.5, 0.5, 0.108], ["Ga", 0.6667, 0.8333, 0.108], ["Ga", 0.5, 0.0, 0.108], ["Ga", 0.6667, 0.3333, 0.108], ["Ga", 0.8333, 0.6667, 0.108], ["Ga", 0.8333, 0.1667, 0.108], ["N", 0.1667, 0.6667, 0.1213], ["N", 0.3333, 1.0, 0.1213], ["N", 0.1667, 0.1667, 0.1213], ["N", 0.3333, 0.5, 0.1213], ["N", 0.5, 0.8333, 0.1213], ["N", 0.5, 0.3333, 0.1213], ["N", 0.6667, 0.6667, 0.1213], ["N", 0.8333, 1.0, 0.1213], ["N", 0.6667, 0.1667, 0.1213], ["N", 0.8333, 0.5, 0.1213], ["N", 0.0, 0.8333, 0.1213], ["N", 1.0, 0.3333, 0.1213], ["Ga", 0.1667, 0.6667, 0.162], ["Ga", 0.3333, 1.0, 0.162], ["Ga", 0.1667, 0.1667, 0.162], ["Ga", 0.3333, 0.5, 0.162], ["Ga", 0.5, 0.8333, 0.162], ["Ga", 0.5, 0.3333, 0.162], ["Ga", 0.6667, 0.6667, 0.162], ["Ga", 0.8333, 1.0, 0.162], ["Ga", 0.6667, 0.1667, 0.162], ["Ga", 0.8333, 0.5, 0.162], ["Ga", 0.0, 0.8333, 0.162], ["Ga", 1.0, 0.3333, 0.162], ["N", 0.0, 0.5, 0.1754], ["N", 0.1667, 0.8333, 0.1754], ["N", 0.0, 0.0, 0.1754], ["N", 0.1667, 0.3333, 0.1754], ["N", 0.3333, 0.6667, 0.1754], ["N", 0.3333, 0.1667, 0.1754], ["N", 0.5, 0.5, 0.1754], ["N", 0.6667, 0.8333, 0.1754], ["N", 0.5, 0.0, 0.1754], ["N", 0.6667, 0.3333, 0.1754], ["N", 0.8333, 0.6667, 0.1754], ["N", 0.8333, 0.1667, 0.1754], ["Ga", 0.0, 0.5, 0.2161], ["Ga", 0.1667, 0.8333, 0.2161], ["Ga", 0.0, 0.0, 0.2161], ["Ga", 0.1667, 0.3333, 0.2161], ["Ga", 0.3333, 0.6667, 0.2161], ["Ga", 0.3333, 0.1667, 0.2161], ["Ga", 0.5, 0.5, 0.2161], ["Ga", 0.6667, 0.8333, 0.2161], ["Ga", 0.5, 0.0, 0.2161], ["Ga", 0.6667, 0.3333, 0.2161], ["Ga", 0.8333, 0.6667, 0.2161], ["Ga", 0.8333, 0.1667, 0.2161], ["N", 0.1667, 0.6667, 0.2294], ["N", 0.3333, 1.0, 0.2294], ["N", 0.1667, 0.1667, 0.2294], ["N", 0.3333, 0.5, 0.2294], ["N", 0.5, 0.8333, 0.2294], ["N", 0.5, 0.3333, 0.2294], ["N", 0.6667, 0.6667, 0.2294], ["N", 0.8333, 1.0, 0.2294], ["N", 0.6667, 0.1667, 0.2294], ["N", 0.8333, 0.5, 0.2294], ["N", 0.0, 0.8333, 0.2294], ["N", 1.0, 0.3333, 0.2294], ["H", 0.3333, 1.0, 0.2506], ["H", 0.1667, 0.1667, 0.2506], ["H", 0.3333, 0.5, 0.2506], ["H", 0.5, 0.8333, 0.2506], ["H", 0.6667, 0.6667, 0.2506], ["H", 0.6667, 0.1667, 0.2506], ["H", 0.8333, 0.5, 0.2506], ["H", 0.0, 0.8333, 0.2506], ["H", 1.0, 0.3333, 0.2506], ["O", 0.2371, 0.7954, 0.6934], ["Zr", 0.9784, 0.8217, 0.6398], ["O", 0.5223, 0.511, 0.8381], ["O", 0.4782, 0.0623, 0.8539], ["O", 0.6619, 0.6245, 0.6801], ["O", 0.3053, 0.2359, 0.862], ["O", 0.693, 0.3943, 0.7875], ["O", 0.6509, 0.3277, 0.6233], ["O", 0.2195, 0.6166, 0.8119], ["O", 0.9175, 0.214, 0.6765], ["O", 0.0783, 0.9799, 0.7398], ["O", 0.0436, 0.1024, 0.8561], ["O", 0.7522, 0.8443, 0.9029], ["Ca", 0.9066, 0.8226, 0.9374], ["Zr", 0.633, 0.7547, 0.708], ["Zr", 0.6339, 0.7078, 0.8714], ["O", 0.1871, 0.3289, 0.8079], ["O", 0.8557, 0.2185, 0.6203], ["Ca", 0.0204, 0.8379, 0.8408], ["O", 0.1688, 0.1327, 0.6922], ["O", 0.5272, 0.9658, 0.9594], ["Zr", 0.5173, 0.3684, 0.8678], ["O", 0.425, 0.5739, 0.7859], ["O", 0.1599, 0.3288, 0.9611], ["Ca", 0.2091, 0.1821, 0.6458], ["Zr", 0.7426, 0.9872, 0.8109], ["Ca", 0.7365, 0.0393, 0.6486], ["Zr", 0.2016, 0.1699, 0.8224], ["O", 0.5308, 0.5078, 0.6219], ["O", 0.451, 0.7065, 0.8533], ["O", 0.7964, 0.4157, 0.7291], ["Ca", 0.7546, 0.5505, 0.822], ["Ca", 0.6677, 0.1905, 0.8792], ["O", 0.0116, 0.7125, 0.7465], ["Ca", 0.8569, 0.6273, 0.7093], ["O", 0.7705, 0.7491, 0.7359], ["O", 0.2703, 0.8519, 0.7832], ["Zr", 0.1005, 0.6618, 0.7782], ["O", 0.3835, 0.2087, 0.8058], ["Ca", 0.0362, 0.3817, 0.6438], ["O", 0.1585, 0.4564, 0.91], ["Zr", 0.7881, 0.3146, 0.7645], ["O", 0.0205, 0.1589, 0.912], ["Ca", 0.0029, 0.3604, 0.8254], ["O", 0.8089, 0.8895, 0.7867], ["O", 0.7472, 0.9183, 0.6877], ["Zr", 0.9424, 0.8389, 0.7665], ["Ca", 0.9487, 0.0816, 0.7078], ["O", 0.6527, 0.3736, 0.9604], ["Zr", 0.8379, 0.3229, 0.695], ["O", 0.3764, 0.0666, 0.7221], ["Ca", 0.4322, 0.7763, 0.7706], ["Zr", 0.241, 0.6327, 0.7069], ["O", 0.7915, 0.1782, 0.7299], ["Zr", 0.8597, 0.0473, 0.8822], ["O", 0.0971, 0.9952, 0.8008], ["O", 0.3342, 0.3189, 0.7498], ["O", 0.5758, 0.1381, 0.7619], ["O", 0.7003, 0.8323, 0.9607], ["Ca", 0.3864, 0.2824, 0.7089], ["O", 0.7297, 0.9262, 0.8512], ["O", 0.5786, 0.524, 0.896], ["O", 0.3589, 0.1645, 0.6187], ["Zr", 0.6643, 0.49, 0.6496], ["Ca", 0.3074, 0.0237, 0.8857], ["O", 0.9605, 0.7059, 0.8003], ["Ca", 0.3039, 0.8295, 0.6468], ["O", 0.3095, 0.659, 0.6235], ["O", 0.3502, 0.1932, 0.9599], ["O", 0.1795, 0.3355, 0.6226], ["O", 0.4165, 0.6406, 0.6918], ["O", 0.8149, 0.4664, 0.6716], ["Ca", 0.2564, 0.6524, 0.8822], ["O", 0.0069, 0.0101, 0.9648], ["O", 0.2016, 0.4454, 0.8564], ["Zr", 0.4929, 0.1621, 0.6469], ["O", 0.4764, 0.4992, 0.9594], ["Ca", 0.2097, 0.4153, 0.7648], ["O", 0.5505, 0.9225, 0.8044], ["O", 0.8994, 0.2379, 0.8693], ["O", 0.9903, 0.4376, 0.7788], ["O", 0.2956, 0.6386, 0.9638], ["Zr", 0.5083, 0.3554, 0.9361], ["Ca", 0.4873, 0.6524, 0.6448], ["Zr", 0.3195, 0.5195, 0.9384], ["O", 0.3072, 0.3254, 0.915], ["O", 0.1286, 0.8057, 0.621], ["Ca", 0.9573, 0.3027, 0.9334], ["O", 0.5153, 0.2465, 0.9019], ["Ca", 0.4953, 0.4129, 0.7807], ["O", 0.0113, 0.9978, 0.6231], ["Zr", 0.3531, 0.5497, 0.8251], ["O", 0.6635, 0.8386, 0.6238], ["O", 0.7968, 0.7138, 0.8543], ["Zr", 0.5673, 0.0596, 0.7241], ["Zr", 0.1612, 0.1399, 0.9405], ["O", 0.8024, 0.1886, 0.8035], ["O", 0.1903, 0.8123, 0.8637], ["O", 0.4956, 0.3263, 0.668], ["Zr", 0.1859, 0.959, 0.7011], ["O", 0.998, 0.8228, 0.6805], ["O", 0.6745, 0.3619, 0.85], ["Zr", 0.1659, 0.294, 0.8831], ["O", 0.2296, 0.6191, 0.7479], ["O", 0.7226, 0.0665, 0.9105], ["Ca", 0.5737, 0.1762, 0.8132], ["O", 0.5058, 0.0053, 0.625], ["Zr", 0.6027, 0.8843, 0.933], ["Ca", 0.3553, 0.8561, 0.8306], ["O", 0.6262, 0.1512, 0.6834], ["O", 0.9802, 0.7189, 0.9701], ["O", 0.446, 0.7062, 0.9138], ["O", 0.535, 0.8661, 0.729], ["O", 0.1327, 0.9856, 0.9166], ["O", 0.8803, 0.3297, 0.9728], ["Ca", 0.2944, 0.0616, 0.7671], ["O", 0.0649, 0.4769, 0.6929], ["O", 0.3033, 0.0248, 0.665], ["O", 0.8246, 0.6519, 0.6221]]}, "definitions": "The barrier for holes is the channel's valence edge less the insulator's, and that for electrons is the insulator's conduction edge less the channel's. By our own rule, the glass's valence edge passes over one filled level for every 20 anions, which in oxides usually puts it 0.2 to 0.7 eV under the highest, and with nitrogen can put it further. Its conduction edge passes over up to as many empty levels that are spread over fewer than ten atoms.", "run_times": ["r²SCAN and HSE06 on the channel's crystal (4 atoms): 11 s on 16 vCPUs (Intel Xeon).", "melt, quench and vibrations of the glass with PET-MAD, 6 runs (105 atoms): 1,659 to 1,747 s each on 4 vCPUs (AMD EPYC).", "r²SCAN relaxation of the glass in the DFT code, 6 runs (105 atoms): 138 to 1,186 s each on 16 vCPUs (AMD EPYC, Intel Xeon).", "levels of the glass in the DFT code, once with HSE06 and twice with dielectric-dependent PBE0, 6 runs (105 atoms): 215 to 471 s each on 16 vCPUs (AMD EPYC, Intel Xeon).", "melt and quench of the insulator on the channel with PET-MAD, 10 runs (287 atoms): 703 to 1,582 s each on 16 vCPUs (AMD EPYC, Intel Xeon).", "r²SCAN relaxation of the stack in the DFT code, 10 runs (377 atoms): 319 to 1,016 s each on 16 vCPUs (AMD EPYC, Intel Xeon)."]}